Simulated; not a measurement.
{"material": "amorphous Al₂Hf₂O₇ on Ge", "family": "amorphous insulators on silicon, germanium and other cubic channels", "design": {"channel": "Ge", "host": "Hf", "guest": "Al", "share": 0.5, "nitrogen": 0}, "what": "one periodic stack of amorphous Al₂Hf₂O₇ and Ge(001), with two interfaces", "formula": "Al24Hf24Ge88O100", "method": "A stack is periodic, with two abrupt interfaces on Ge(001), and has no native oxide, interlayer, hydrogen or fixed charge. The insulator has just enough extra anions to take the electrons of the faces' cut bonds. The insulator was melted and quenched between the faces by the learned potential PET-MAD, with every mass set to 25 u, under restraints that keep the channel whole, its back bonds free of anions, the anions apart and the film unpolarised. Then r²SCAN relaxed it for up to about eight steps at one k-point, with the channel's inner planes held, and lined up the two sides by the potentials at their atoms. The insulator's edges are medians over 6 cells of the glass alone, which PET-MAD quenched and r²SCAN relaxed. They are from PBE0 with 1/ε∞ of exact exchange, in one snapshot of PET-MAD's zero-point and 300 K vibrations. The channel's edges are HSE06's at r²SCAN's lattice, with the valence edge raised as spin–orbit coupling raises r²SCAN's. The code is our DFT code, but for the channel's lattice and spin–orbit shift and the glass's ε∞, which are VASP's.", "check_against_measurements": {"summary": "This method failed its check, against internal photoemission from one group on 12 channels and photoemission from seven groups on silicon. Between channels, a change in the insulator's conduction edge over the channel's valence edge was 0.68 eV off (root mean square), where 0.5 was allowed and predicting no change gives 0.70. A change of insulator was 0.69 eV off for electrons, against 0.64, and 0.87 for holes, against 0.92. Without silica, both were about twice as far off as predicting no change. Against internal photoemission, the conduction edges of insulators other than silica lay 0.5 eV too low on silicon, on average, and 0.5 eV too high on germanium. Barriers for holes were 0.7 eV too high on average, and Al₂O₃'s and HfO₂'s on silicon 0.9 to 2.3 eV too high. Nine of the alloy channels weren't compared, SiGe among them. The channel's gap, which the barrier for electrons subtracts, is unchecked, as are the density, the permittivity and the bonds.", "properties": {}}, "caveats": ["The potential feels no long-range field, and it sets where the ions near the interface end up, and so the interface's dipole. Melting eight pairs again in r²SCAN moved their mean barriers by up to 0.7 eV, and the standard errors leave that out.", "A stack has a gap if r²SCAN gives it over 0.3 eV at its one k-point. The others are averaged in, and the mean is unsound if they are the majority.", "By our own rule, a cell is partly crystallised if its cations' strongest Bragg peak is over half a perfect crystal's. Glassy ones have 0.15 to 0.4 of it, and some lie between.", "The hybrid's gaps of these glasses can miss those of real films by about 2 eV either way. Silica's is 9.9 eV against a measured 8.9 (Afanas'ev and Stesmans, 2000)."], "against_photoemission": "This very pair wasn't compared. In the check's Al₂O₃ on Ge, the insulator's conduction edge over the channel's valence edge is 0.58 eV above one group's measured value, and the barrier for holes is 0.48 eV above what follows from that group's gap of the insulator. In the check's HfO₂ on Ge, the insulator's conduction edge over the channel's valence edge is 0.52 eV above one group's measured value, and the barrier for holes is within 0.1 eV of what follows from that group's gap of the insulator. In the check's Hf₂La₂O₇ on Ge, the insulator's conduction edge over the channel's valence edge is 0.71 eV above one group's measured value, and the barrier for holes is 0.65 eV below what follows from that group's gap of the insulator. This design may miss by another amount.", "this_stack": {"electron_barrier_ev": 3.12, "hole_barrier_ev": 2.904, "r2scan_gap_at_one_k_point_ev": 0.506}, "mean_of_all_stacks": {"electron_barrier_ev": 3.078, "hole_barrier_ev": 2.946, "percent_with_a_gap": 90.0}, "partly_crystallised": false, "strongest_bragg_peak_of_the_cations": 0.221, "mean_atom_of_the_channel_faces": {"bonds_to_insulator_anions": 2.062, "bonds_to_insulator_cations": 0.125, "bonds_along_the_face": 0.0, "share_with_under_four_bonds": 0.062}, "largest_force_left_ev_angstrom": 0.309, "quench_ps": 13.8, "structure_from_learned_potential": {"lattice_angstrom": [[11.361, 0.0, 0.0], [0.0, 11.361, 0.0], [0.0, 0.0, 30.431]], "sites_fractional": [["Ge", 0.0348, 0.0098, 0.4647], ["Ge", 0.2173, 0.252, 0.465], ["Ge", 0.0392, 0.534, 0.469], ["Ge", 0.2432, 0.7536, 0.4763], ["Ge", 0.5216, 0.0345, 0.4643], ["Ge", 0.7502, 0.2375, 0.4578], ["Ge", 0.5227, 0.4985, 0.4776], ["Ge", 0.7727, 0.7876, 0.4628], ["Ge", 0.1257, 0.3917, 0.4158], ["Ge", 0.3744, 0.1455, 0.4218], ["Ge", 0.1419, 0.8742, 0.4191], ["Ge", 0.3863, 0.6287, 0.4299], ["Ge", 0.6276, 0.3832, 0.4194], ["Ge", 0.8937, 0.1211, 0.418], ["Ge", 0.6211, 0.882, 0.4189], ["Ge", 0.8835, 0.6328, 0.4238], ["Ge", 0.0034, 0.2574, 0.3723], ["Ge", 0.2595, 0.0071, 0.3745], ["Ge", 0.0056, 0.754, 0.3744], ["Ge", 0.2622, 0.512, 0.3751], ["Ge", 0.5043, 0.2569, 0.3732], ["Ge", 0.7545, 0.0036, 0.3735], ["Ge", 0.4973, 0.7502, 0.3758], ["Ge", 0.758, 0.5069, 0.3752], ["Ge", 0.125, 0.125, 0.3267], ["Ge", 0.375, 0.375, 0.3267], ["Ge", 0.125, 0.625, 0.3267], ["Ge", 0.375, 0.875, 0.3267], ["Ge", 0.625, 0.125, 0.3267], ["Ge", 0.875, 0.375, 0.3267], ["Ge", 0.625, 0.625, 0.3267], ["Ge", 0.875, 0.875, 0.3267], ["Ge", 0.0, 0.0, 0.28], ["Ge", 0.25, 0.25, 0.28], ["Ge", 0.0, 0.5, 0.28], ["Ge", 0.25, 0.75, 0.28], ["Ge", 0.5, 0.0, 0.28], ["Ge", 0.75, 0.25, 0.28], ["Ge", 0.5, 0.5, 0.28], ["Ge", 0.75, 0.75, 0.28], ["Ge", 0.125, 0.375, 0.2333], ["Ge", 0.375, 0.125, 0.2333], ["Ge", 0.125, 0.875, 0.2333], ["Ge", 0.375, 0.625, 0.2333], ["Ge", 0.625, 0.375, 0.2333], ["Ge", 0.875, 0.125, 0.2333], ["Ge", 0.625, 0.875, 0.2333], ["Ge", 0.875, 0.625, 0.2333], ["Ge", 0.0, 0.25, 0.1867], ["Ge", 0.25, 0.0, 0.1867], ["Ge", 0.0, 0.75, 0.1867], ["Ge", 0.25, 0.5, 0.1867], ["Ge", 0.5, 0.25, 0.1867], ["Ge", 0.75, 0.0, 0.1867], ["Ge", 0.5, 0.75, 0.1867], ["Ge", 0.75, 0.5, 0.1867], ["Ge", 0.125, 0.125, 0.14], ["Ge", 0.375, 0.375, 0.14], ["Ge", 0.125, 0.625, 0.14], ["Ge", 0.375, 0.875, 0.14], ["Ge", 0.625, 0.125, 0.14], ["Ge", 0.875, 0.375, 0.14], ["Ge", 0.625, 0.625, 0.14], ["Ge", 0.875, 0.875, 0.14], ["Ge", 0.0044, 0.9928, 0.0922], ["Ge", 0.2514, 0.2504, 0.0933], ["Ge", 0.9982, 0.4991, 0.0928], ["Ge", 0.2524, 0.749, 0.0906], ["Ge", 0.5022, 0.9975, 0.0912], ["Ge", 0.742, 0.2596, 0.0945], ["Ge", 0.4926, 0.5041, 0.0922], ["Ge", 0.756, 0.7505, 0.092], ["Ge", 0.1262, 0.3746, 0.0473], ["Ge", 0.3677, 0.1206, 0.0465], ["Ge", 0.1316, 0.8688, 0.041], ["Ge", 0.3809, 0.631, 0.0405], ["Ge", 0.6117, 0.3795, 0.0462], ["Ge", 0.873, 0.1301, 0.0553], ["Ge", 0.6382, 0.8775, 0.0443], ["Ge", 0.8794, 0.625, 0.0448], ["Ge", 0.0202, 0.2174, 0.0084], ["Ge", 0.2664, 0.9887, 0.9943], ["Ge", 0.022, 0.7252, 0.9939], ["Ge", 0.2288, 0.5147, 0.9987], ["Ge", 0.5027, 0.2322, 0.0004], ["Ge", 0.7435, 0.0364, 0.0032], ["Ge", 0.5152, 0.7617, 0.9943], ["Ge", 0.7268, 0.5199, 0.0038], ["O", 0.5378, 0.2535, 0.8481], ["O", 0.5055, 0.3356, 0.6328], ["Al", 0.5316, 0.4109, 0.856], ["O", 0.884, 0.3977, 0.877], ["Al", 0.4431, 0.9478, 0.761], ["O", 0.5988, 0.8732, 0.6727], ["O", 0.2467, 0.1984, 0.7224], ["O", 0.8919, 0.1148, 0.7357], ["O", 0.7321, 0.6993, 0.689], ["O", 0.1325, 0.0256, 0.6835], ["O", 0.3742, 0.4066, 0.8674], ["O", 0.7194, 0.7237, 0.7886], ["Al", 0.2451, 0.0738, 0.756], ["O", 0.3556, 0.6066, 0.7886], ["O", 0.9409, 0.6469, 0.6441], ["O", 0.853, 0.8911, 0.6554], ["O", 0.8171, 0.8993, 0.7392], ["O", 0.1173, 0.8306, 0.6408], ["Hf", 0.1287, 0.6464, 0.6398], ["O", 0.6381, 0.6272, 0.9756], ["Hf", 0.7302, 0.0471, 0.8822], ["O", 0.7162, 0.499, 0.7348], ["O", 0.4201, 0.5745, 0.6527], ["O", 0.5495, 0.2801, 0.5542], ["O", 0.3329, 0.31, 0.7961], ["O", 0.2033, 0.5125, 0.6747], ["Al", 0.8834, 0.9039, 0.5321], ["Al", 0.9473, 0.1224, 0.5875], ["O", 0.6023, 0.4705, 0.901], ["O", 0.4084, 0.8921, 0.9866], ["Hf", 0.3266, 0.5844, 0.7185], ["Hf", 0.6497, 0.1286, 0.5527], ["O", 0.4646, 0.8159, 0.7886], ["O", 0.2062, 0.8384, 0.8225], ["Hf", 0.6196, 0.6887, 0.5481], ["O", 0.2468, 0.6661, 0.5932], ["O", 0.2301, 0.7213, 0.6986], ["Al", 0.9841, 0.5184, 0.7594], ["O", 0.0025, 0.45, 0.5147], ["Al", 0.1837, 0.8721, 0.6974], ["O", 0.0701, 0.9431, 0.8895], ["O", 0.3239, 0.4378, 0.5819], ["O", 0.5317, 0.5435, 0.5732], ["Al", 0.0832, 0.891, 0.7939], ["Hf", 0.8199, 0.3064, 0.9214], ["O", 0.2925, 0.961, 0.6001], ["O", 0.1311, 0.619, 0.968], ["Al", 0.8907, 0.3694, 0.5399], ["O", 0.0958, 0.0898, 0.9861], ["O", 0.6495, 0.1253, 0.4804], ["Al", 0.1545, 0.5538, 0.9068], ["Al", 0.743, 0.8491, 0.6931], ["O", 0.7865, 0.6623, 0.8847], ["Hf", 0.7244, 0.1069, 0.7586], ["O", 0.2959, 0.2164, 0.5862], ["O", 0.6382, 0.5197, 0.6526], ["Al", 0.8585, 0.7678, 0.7709], ["Hf", 0.9219, 0.7705, 0.8837], ["O", 0.6728, 0.2135, 0.9112], ["O", 0.1344, 0.1277, 0.4797], ["O", 0.0774, 0.4754, 0.6105], ["Hf", 0.2635, 0.2992, 0.9035], ["O", 0.6399, 0.5983, 0.4896], ["O", 0.5282, 0.7827, 0.9351], ["O", 0.2929, 0.0111, 0.9374], ["O", 0.2292, 0.3335, 0.5126], ["O", 0.1319, 0.6474, 0.4913], ["O", 0.0184, 0.6051, 0.8846], ["Al", 0.0894, 0.4087, 0.6649], ["O", 0.1455, 0.0405, 0.8006], ["O", 0.0364, 0.9494, 0.5191], ["Hf", 0.956, 0.0007, 0.696], ["O", 0.2596, 0.6167, 0.8699], ["Hf", 0.3516, 0.7464, 0.8379], ["Hf", 0.6275, 0.6397, 0.9045], ["Al", 0.4406, 0.9232, 0.9271], ["Al", 0.4128, 0.1985, 0.8212], ["Al", 0.7949, 0.2235, 0.6539], ["O", 0.806, 0.8965, 0.8858], ["O", 0.7628, 0.7896, 0.522], ["O", 0.0813, 0.5269, 0.8049], ["Al", 0.4182, 0.3114, 0.5848], ["O", 0.9829, 0.447, 0.7062], ["O", 0.5091, 0.7952, 0.5191], ["O", 0.871, 0.9111, 0.4707], ["O", 0.8304, 0.0422, 0.5564], ["O", 0.3815, 0.0719, 0.7906], ["O", 0.7081, 0.2693, 0.7722], ["O", 0.5198, 0.6728, 0.8521], ["Al", 0.3793, 0.5808, 0.5951], ["O", 0.7157, 0.7239, 0.6046], ["O", 0.1422, 0.1645, 0.8965], ["O", 0.9206, 0.649, 0.7401], ["O", 0.5479, 0.0268, 0.9066], ["O", 0.9146, 0.1294, 0.6452], ["O", 0.7969, 0.429, 0.9669], ["O", 0.4895, 0.0324, 0.5214], ["Al", 0.3084, 0.328, 0.7395], ["Al", 0.8655, 0.7645, 0.6188], ["O", 0.9595, 0.7886, 0.9485], ["Al", 0.5208, 0.1816, 0.9026], ["O", 0.0887, 0.056, 0.5942], ["O", 0.6903, 0.1463, 0.6849], ["O", 0.6182, 0.1283, 0.9924], ["Hf", 0.2533, 0.4771, 0.8184], ["O", 0.4809, 0.7575, 0.6013], ["O", 0.4242, 0.411, 0.7165], ["Hf", 0.2236, 0.006, 0.8673], ["O", 0.7289, 0.225, 0.6], ["O", 0.3974, 0.1059, 0.6626], ["O", 0.3514, 0.1568, 0.8723], ["O", 0.5672, 0.0204, 0.5972], ["O", 0.3043, 0.9413, 0.7303], ["Hf", 0.999, 0.0783, 0.9241], ["O", 0.3631, 0.887, 0.878], ["O", 0.2246, 0.4552, 0.7511], ["O", 0.5622, 0.0223, 0.736], ["O", 0.7053, 0.0499, 0.8192], ["O", 0.9573, 0.8122, 0.8146], ["O", 0.1459, 0.4109, 0.8725], ["O", 0.2401, 0.4445, 0.946], ["O", 0.9537, 0.8221, 0.5759], ["O", 0.799, 0.3772, 0.6526], ["O", 0.8811, 0.1481, 0.8841], ["O", 0.9853, 0.2658, 0.5674], ["Hf", 0.1603, 0.3461, 0.5748], ["O", 0.9674, 0.2528, 0.9551], ["Hf", 0.5544, 0.0468, 0.666], ["Hf", 0.2344, 0.1199, 0.6397], ["O", 0.7952, 0.2733, 0.511], ["O", 0.7865, 0.465, 0.5626], ["O", 0.5032, 0.6561, 0.7202], ["Al", 0.9744, 0.4866, 0.8471], ["Al", 0.7314, 0.4171, 0.7824], ["Hf", 0.57, 0.6527, 0.7844], ["Hf", 0.5726, 0.6947, 0.6556], ["Hf", 0.8192, 0.5394, 0.6863], ["Al", 0.5046, 0.4472, 0.671], ["O", 0.2677, 0.8417, 0.5257], ["O", 0.6005, 0.4778, 0.8094], ["O", 0.0603, 0.8801, 0.7363], ["O", 0.878, 0.4615, 0.7978], ["Hf", 0.43, 0.8999, 0.5633], ["O", 0.1425, 0.2768, 0.6424], ["O", 0.8281, 0.036, 0.9552], ["Hf", 0.1347, 0.8937, 0.5767], ["Hf", 0.6653, 0.4001, 0.5991], ["O", 0.4358, 0.2522, 0.9457]]}, "structure_after_r2scan": {"lattice_angstrom": [[11.361, 0.0, 0.0], [0.0, 11.361, 0.0], [0.0, 0.0, 30.431]], "sites_fractional": [["Ge", 0.0251, 1.0, 0.465], ["Ge", 0.209, 0.2409, 0.4656], ["Ge", 0.0297, 0.5246, 0.4682], ["Ge", 0.2295, 0.7469, 0.4764], ["Ge", 0.5162, 0.0263, 0.4641], ["Ge", 0.7467, 0.226, 0.46], ["Ge", 0.5324, 0.5155, 0.4605], ["Ge", 0.7666, 0.7809, 0.4632], ["Ge", 0.1216, 0.3838, 0.4167], ["Ge", 0.369, 0.1386, 0.4234], ["Ge", 0.134, 0.869, 0.4188], ["Ge", 0.3719, 0.6327, 0.4275], ["Ge", 0.6302, 0.3663, 0.417], ["Ge", 0.8892, 0.117, 0.4186], ["Ge", 0.6173, 0.8766, 0.4197], ["Ge", 0.8783, 0.6283, 0.4242], ["Ge", 0.9991, 0.2532, 0.3721], ["Ge", 0.2552, 0.0026, 0.3745], ["Ge", 0.0004, 0.7487, 0.3738], ["Ge", 0.2563, 0.5046, 0.3746], ["Ge", 0.4963, 0.2486, 0.3726], ["Ge", 0.7505, 0.9998, 0.3736], ["Ge", 0.496, 0.7479, 0.3747], ["Ge", 0.7555, 0.5049, 0.3744], ["Ge", 0.125, 0.125, 0.3267], ["Ge", 0.375, 0.375, 0.3267], ["Ge", 0.125, 0.625, 0.3267], ["Ge", 0.375, 0.875, 0.3267], ["Ge", 0.625, 0.125, 0.3267], ["Ge", 0.875, 0.375, 0.3267], ["Ge", 0.625, 0.625, 0.3267], ["Ge", 0.875, 0.875, 0.3267], ["Ge", 0.0, 0.0, 0.28], ["Ge", 0.25, 0.25, 0.28], ["Ge", 0.0, 0.5, 0.28], ["Ge", 0.25, 0.75, 0.28], ["Ge", 0.5, 0.0, 0.28], ["Ge", 0.75, 0.25, 0.28], ["Ge", 0.5, 0.5, 0.28], ["Ge", 0.75, 0.75, 0.28], ["Ge", 0.125, 0.375, 0.2333], ["Ge", 0.375, 0.125, 0.2333], ["Ge", 0.125, 0.875, 0.2333], ["Ge", 0.375, 0.625, 0.2333], ["Ge", 0.625, 0.375, 0.2333], ["Ge", 0.875, 0.125, 0.2333], ["Ge", 0.625, 0.875, 0.2333], ["Ge", 0.875, 0.625, 0.2333], ["Ge", 0.0, 0.25, 0.1867], ["Ge", 0.25, 0.0, 0.1867], ["Ge", 0.0, 0.75, 0.1867], ["Ge", 0.25, 0.5, 0.1867], ["Ge", 0.5, 0.25, 0.1867], ["Ge", 0.75, 0.0, 0.1867], ["Ge", 0.5, 0.75, 0.1867], ["Ge", 0.75, 0.5, 0.1867], ["Ge", 0.125, 0.125, 0.14], ["Ge", 0.375, 0.375, 0.14], ["Ge", 0.125, 0.625, 0.14], ["Ge", 0.375, 0.875, 0.14], ["Ge", 0.625, 0.125, 0.14], ["Ge", 0.875, 0.375, 0.14], ["Ge", 0.625, 0.625, 0.14], ["Ge", 0.875, 0.875, 0.14], ["Ge", 0.0035, 0.9921, 0.0926], ["Ge", 0.2501, 0.2496, 0.0936], ["Ge", 0.9983, 0.4967, 0.0933], ["Ge", 0.2529, 0.7466, 0.0913], ["Ge", 0.4999, 0.9969, 0.0914], ["Ge", 0.7423, 0.2581, 0.0949], ["Ge", 0.4918, 0.5026, 0.0929], ["Ge", 0.7561, 0.7486, 0.092], ["Ge", 0.1186, 0.3656, 0.0466], ["Ge", 0.3596, 0.1148, 0.0466], ["Ge", 0.1275, 0.8627, 0.042], ["Ge", 0.3755, 0.624, 0.0405], ["Ge", 0.6073, 0.3739, 0.0474], ["Ge", 0.8709, 0.127, 0.0548], ["Ge", 0.6337, 0.8729, 0.0447], ["Ge", 0.875, 0.6164, 0.0451], ["Ge", 0.0116, 0.2106, 0.0046], ["Ge", 0.2391, 0.9986, 0.9944], ["Ge", 0.0175, 0.718, 0.9959], ["Ge", 0.2219, 0.5046, 0.9991], ["Ge", 0.4935, 0.2274, 0.0015], ["Ge", 0.7337, 0.0353, 0.0054], ["Ge", 0.499, 0.7645, 0.9971], ["Ge", 0.7255, 0.5059, 0.0049], ["O", 0.5242, 0.2396, 0.8489], ["O", 0.4971, 0.32, 0.634], ["Al", 0.52, 0.3969, 0.8572], ["O", 0.8611, 0.4067, 0.8814], ["Al", 0.4298, 0.9319, 0.7627], ["O", 0.5899, 0.8568, 0.6749], ["O", 0.238, 0.1818, 0.7229], ["O", 0.8807, 0.0962, 0.7378], ["O", 0.7215, 0.681, 0.6907], ["O", 0.1226, 0.0094, 0.6856], ["O", 0.3603, 0.3914, 0.8686], ["O", 0.7092, 0.7037, 0.7901], ["Al", 0.2302, 0.0556, 0.7554], ["O", 0.3443, 0.5908, 0.79], ["O", 0.9336, 0.6321, 0.6449], ["O", 0.8442, 0.8735, 0.6567], ["O", 0.8062, 0.8802, 0.7406], ["O", 0.1099, 0.8151, 0.6409], ["Hf", 0.1213, 0.63, 0.6396], ["O", 0.6407, 0.61, 0.9755], ["Hf", 0.7167, 0.0381, 0.8826], ["O", 0.7104, 0.4734, 0.735], ["O", 0.4117, 0.5585, 0.6534], ["O", 0.5394, 0.2639, 0.555], ["O", 0.3185, 0.2938, 0.7972], ["O", 0.1945, 0.4958, 0.675], ["Al", 0.8756, 0.8926, 0.5329], ["Al", 0.9379, 0.11, 0.5887], ["O", 0.5951, 0.4559, 0.9017], ["O", 0.4027, 0.8914, 0.989], ["Hf", 0.3156, 0.5682, 0.7193], ["Hf", 0.64, 0.1127, 0.5538], ["O", 0.4544, 0.8005, 0.7904], ["O", 0.1983, 0.8215, 0.8211], ["Hf", 0.612, 0.6771, 0.5505], ["O", 0.2413, 0.6482, 0.5936], ["O", 0.2199, 0.7043, 0.6986], ["Al", 0.9733, 0.4982, 0.7607], ["O", 0.9876, 0.4407, 0.5131], ["Al", 0.1724, 0.8543, 0.6976], ["O", 0.0678, 0.9227, 0.8889], ["O", 0.3154, 0.4179, 0.5841], ["O", 0.5207, 0.5311, 0.5729], ["Al", 0.0726, 0.8719, 0.7937], ["Hf", 0.8067, 0.2959, 0.9213], ["O", 0.2833, 0.9467, 0.6007], ["O", 0.1249, 0.6107, 0.9698], ["Al", 0.8823, 0.3607, 0.5415], ["O", 0.0918, 0.0822, 0.9837], ["O", 0.6441, 0.1152, 0.4812], ["Al", 0.1434, 0.5413, 0.9083], ["Al", 0.7345, 0.8306, 0.6942], ["O", 0.7705, 0.6777, 0.8883], ["Hf", 0.7125, 0.0889, 0.7599], ["O", 0.287, 0.1978, 0.5878], ["O", 0.6284, 0.5042, 0.6532], ["Al", 0.8475, 0.7485, 0.772], ["Hf", 0.92, 0.7618, 0.885], ["O", 0.6592, 0.2007, 0.9118], ["O", 0.1293, 0.1139, 0.4795], ["O", 0.0683, 0.4587, 0.611], ["Hf", 0.2466, 0.2838, 0.9034], ["O", 0.6375, 0.5858, 0.4906], ["O", 0.5126, 0.7672, 0.9376], ["O", 0.2814, 0.0016, 0.9384], ["O", 0.2173, 0.3197, 0.5141], ["O", 0.1234, 0.6372, 0.491], ["O", 0.0083, 0.5948, 0.8861], ["Al", 0.0796, 0.3931, 0.6656], ["O", 0.1304, 0.0224, 0.7998], ["O", 0.0285, 0.9387, 0.5198], ["Hf", 0.945, 0.9843, 0.6973], ["O", 0.2484, 0.602, 0.8713], ["Hf", 0.3408, 0.7317, 0.8397], ["Hf", 0.6159, 0.6272, 0.9074], ["Al", 0.4247, 0.9136, 0.9294], ["Al", 0.3998, 0.1833, 0.8221], ["Al", 0.7836, 0.2069, 0.655], ["O", 0.8371, 0.9166, 0.8888], ["O", 0.7551, 0.7775, 0.5224], ["O", 0.0703, 0.5151, 0.806], ["Al", 0.4095, 0.2919, 0.5866], ["O", 0.9738, 0.4291, 0.707], ["O", 0.5016, 0.7808, 0.5201], ["O", 0.8632, 0.9043, 0.4719], ["O", 0.8217, 0.0299, 0.5576], ["O", 0.3641, 0.0539, 0.7932], ["O", 0.6953, 0.2492, 0.7758], ["O", 0.508, 0.6567, 0.8542], ["Al", 0.3702, 0.5602, 0.5957], ["O", 0.7089, 0.7096, 0.6061], ["O", 0.1271, 0.1464, 0.8929], ["O", 0.9083, 0.6284, 0.7418], ["O", 0.5362, 0.013, 0.9082], ["O", 0.9031, 0.113, 0.6463], ["O", 0.795, 0.3976, 0.9741], ["O", 0.4844, 0.0174, 0.5212], ["Al", 0.297, 0.3122, 0.7404], ["Al", 0.8588, 0.7495, 0.6194], ["O", 0.9576, 0.7834, 0.9503], ["Al", 0.506, 0.1681, 0.9036], ["O", 0.0791, 0.0436, 0.5956], ["O", 0.6806, 0.1294, 0.6868], ["O", 0.607, 0.1225, 0.9947], ["Hf", 0.2411, 0.4633, 0.8189], ["O", 0.4782, 0.7485, 0.6026], ["O", 0.4124, 0.3949, 0.7172], ["Hf", 0.214, 0.9927, 0.8659], ["O", 0.7174, 0.2088, 0.6014], ["O", 0.3889, 0.0893, 0.6639], ["O", 0.3413, 0.1438, 0.8741], ["O", 0.557, 0.005, 0.5984], ["O", 0.2935, 0.9234, 0.731], ["Hf", 0.9755, 0.0569, 0.9184], ["O", 0.3506, 0.8725, 0.8799], ["O", 0.213, 0.4395, 0.7519], ["O", 0.5481, 0.0077, 0.7378], ["O", 0.6894, 0.0272, 0.8203], ["O", 0.947, 0.7947, 0.8153], ["O", 0.1273, 0.3971, 0.8732], ["O", 0.2264, 0.432, 0.9462], ["O", 0.9451, 0.809, 0.5764], ["O", 0.7891, 0.3602, 0.6532], ["O", 0.8649, 0.1464, 0.8816], ["O", 0.9752, 0.2536, 0.5683], ["Hf", 0.1526, 0.3278, 0.5765], ["O", 0.9607, 0.236, 0.9508], ["Hf", 0.5451, 0.0299, 0.6678], ["Hf", 0.2256, 0.1038, 0.6417], ["O", 0.7848, 0.2649, 0.5133], ["O", 0.7779, 0.4548, 0.565], ["O", 0.4929, 0.6385, 0.7219], ["Al", 0.9669, 0.4704, 0.849], ["Al", 0.7217, 0.3978, 0.7839], ["Hf", 0.5579, 0.6374, 0.7865], ["Hf", 0.5624, 0.6794, 0.6573], ["Hf", 0.8103, 0.5224, 0.6871], ["Al", 0.4959, 0.4314, 0.6723], ["O", 0.2584, 0.8292, 0.5262], ["O", 0.5899, 0.4617, 0.8102], ["O", 0.0488, 0.8601, 0.7364], ["O", 0.871, 0.4362, 0.7993], ["Hf", 0.4229, 0.8868, 0.5643], ["O", 0.133, 0.2604, 0.6439], ["O", 0.8141, 0.0359, 0.9566], ["Hf", 0.1255, 0.8825, 0.5771], ["Hf", 0.6561, 0.3846, 0.5999], ["O", 0.4248, 0.2412, 0.947]]}, "definitions": "The barrier for holes is the channel's valence edge less the insulator's, and that for electrons is the insulator's conduction edge less the channel's. By our own rule, the glass's valence edge passes over one filled level for every 20 anions, which in oxides usually puts it 0.2 to 0.7 eV under the highest, and with nitrogen can put it further. Its conduction edge passes over up to as many empty levels that are spread over fewer than ten atoms.", "run_times": ["r²SCAN and HSE06 on the channel's crystal in our DFT code (8 atoms): 44 s on 16 vCPUs (Intel Xeon).", "melt, quench and vibrations of the glass with PET-MAD, 6 runs (110 atoms): 1,183 to 3,055 s each on 4 vCPUs (AMD EPYC, Intel Xeon).", "r²SCAN relaxation of the glass in our DFT code, 6 runs (110 atoms): 103 to 421 s each on 16 vCPUs (AMD EPYC, Intel Xeon).", "levels of the glass in our DFT code, once with HSE06 and twice with dielectric-dependent PBE0, 6 runs (110 atoms): 289 to 497 s each on 16 vCPUs (AMD EPYC).", "melt and quench of the insulator on the channel with PET-MAD, 10 runs (236 atoms): 533 to 1,463 s each on 16 vCPUs (AMD EPYC, Intel Xeon).", "r²SCAN relaxation of the stack in our DFT code, 10 runs (236 atoms): 237 to 532 s each on 16 vCPUs (AMD EPYC, Intel Xeon)."]}